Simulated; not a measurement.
{"formula": "PrFe4P12", "space_group": "Im-3", "property": "the elastic constants, and the bulk, shear and Young's moduli", "method": {"name": "small strains, starting from the crystal as relaxed in optB86b-vdW", "program": "VASP 6.6.1", "run_in": "optB86b-vdW", "as_run": ["VASP strained the relaxed crystal, in optB86b-vdW."], "in_general": "The cell is strained slightly along each independent direction, its atoms are relaxed, and the elastic constants are read from the stresses, in the ground state's own method and magnetic order. The moduli are Hill's means for a dense polycrystal at 0 K. They say how a perfect crystal gives at first, and nothing of when it yields or breaks. Our DFT code, VASP or ABINIT gives the forces and stresses, and our own scripts fit the constants to them. Outside our DFT code they also relax the atoms, and they correct VASP's stress for its cutoff.", "caveats": ["Our PAW files hold the 4f electrons of Pr in the core, as those of a trivalent ion, so its 4f moments and levels are left out unless a method treats that shell by name."]}, "notes": ["VASP strained the relaxed crystal, in optB86b-vdW."], "values": {"bulk_modulus_in_GPa": 161, "shear_modulus_in_GPa": 121, "Young's_modulus_in_GPa": 290}, "structure": {"cell": {"a": 7.803}, "sites": [["Pr", "2a", 0, 0, 0], ["Fe", "8c", 0.25, 0.25, 0.25], ["P", "24g", 0, 0.1521, 0.3527]], "relaxed_in": "optB86b-vdW", "starting_structure": "a measured one from the Crystallography Open Database"}, "notes_on_the_results": {"notes": ["Elastic constants in GPa (atoms relaxed under strains of about 2%): C₁₁ = 333, C₁₂ = 74.3, C₄₄ = 115.", "A polycrystal, by Hill's mean: bulk modulus 161 GPa, shear modulus 121 GPa, Young's modulus 290 GPa, Poisson's ratio 0.20."]}, "run_times": {"this_calculation": ["The learned potential PET-OMat, finite-difference Hessian to precondition DFT's relaxation, 2 runs (17 atoms): 10 s each on 4 vCPUs (AMD EPYC).", "VASP, optB86b-vdW relaxation in a fixed cell for the elastic constants, 2 runs (17 atoms, 9×9×9 k-mesh, 3 steps): 12 to 18 min each on 32 vCPUs (AMD EPYC).", "Together these used 16 vCPU-hours."]}}